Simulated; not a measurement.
{"formula": "KTl2ScCl6", "space_group": "R-3", "property": "refractive index and optical absorption", "method": {"name": "r²SCAN+rVV10 by independent particles, moved to HSE06's gap, without excitons, local fields, phonons or spin–orbit coupling", "program": "dft", "known_error": "In our tests on 54 crystals with direct gaps over 1.2 eV, it missed the refractive index measured below the gap by 3% on average, while Abbe numbers were about a quarter too high, and absorption near the edge was often only half the measured."}, "notes": ["If p, d or f levels of Tl form a band edge, spin–orbit coupling mixes them, which can brighten a weak or forbidden transition, though not one that parity forbids.", "The onsets share the error of HSE06's gap. In our tests on ten halides of Tl or Pb, HSE06 without spin–orbit coupling missed the measured gap by 0.3 eV on average, either way.", "In our tests on five halides of Tl or Pb, HSE06's gap with the coupling was 0.4 to 1.0 eV narrower than the measured one.", "Coordinates of k are in the reciprocal axes of the conventional cell.", "The remaining notes are on the crystal's structure and ground state.", "The gap of a halide in r²SCAN+rVV10 is typically 25 to 35% too narrow, by our tests."], "caution": "Some of these results are doubtful; see the notes after them.", "structure": {"cell": {"a": 7.789, "c": 16.716}, "sites": [["K", "3a", 0, 0, 0], ["Tl", "6c", 0, 0, 0.2605], ["Sc", "3b", 0, 0, 0.5], ["Cl", "18f", 0.0482, 0.2805, 0.5862]], "relaxed_in": "r²SCAN+rVV10", "starting_structure": "a calculated one from the Alexandria database"}, "values": {"refractive_index_at_long_wavelengths": 1.85, "electronic_permittivity": 3.42, "refractive_index_at_589_nm": 1.89, "refractive_index_at_589_nm_by_polarisation": {"across c": 1.9, "along c": 1.89}, "birefringence_at_long_wavelengths": 0.005, "birefringence_at_589_nm": 0.005, "abbe_number": 26, "onset_of_direct_absorption_at_1_per_μm_eV": 4.97, "onset_above_band_gap_eV": 0.06, "onset_of_direct_absorption_at_10_per_μm_eV": 5.08, "direct_absorption_at_589_nm_per_μm": 0, "efficiency_of_an_ideal_solar_cell_0.5_μm_thick_by_direct_absorption_percent": 0.0}, "ground_state": {"method": "r²SCAN+rVV10", "program": "dft", "energy_above_hull_meV_per_atom": 26, "magnetic_order": "none"}, "notes_on_the_results": {"notes": ["Every transition is moved up by 0.82 eV, which makes the least direct gap 4.91 eV, as in HSE06. That is also its band gap.", "The transition across r²SCAN+rVV10's least direct gap, at the zone-boundary point k = (0, 0, 1.5), is weak: its Kane energy 2|p|²/m is 0.25 eV, as a mean over polarisations (0.00 across c and 0.74 along c). That is summed over the 2 transitions within about 0.03 eV of the lowest. The first transition at that point whose mean Kane energy is 1 eV or more lies 0.20 eV higher.", "The polarisations' onsets lie close together: their spread, from where one reaches 1 per μm to where all do, is 0.01 eV.", "Up to 12 eV, the mean ε₂, smoothed by 0.1 eV, has peaks of 2.2 at 5.2 eV and 6.6 at 7.3 eV.", "Spin–orbit coupling, which is left out, narrows the least direct gap by 0.18 eV, and may move the onsets by as much.", "The remaining notes are on the crystal's structure and ground state.", "The crystal's relaxation moved far from the starting structure.", "The crystal's relaxation began in space group R3 with 10 atoms in the primitive cell, and ended within 0.03 Å of the higher symmetry of space group R-3."]}, "run_times": {"this_property": ["HSE06 single point with band energies (10 atoms, 3×3×3 k-mesh, bands at 4 k-points): 9 s on 16 vCPUs (AMD EPYC).", "r²SCAN+rVV10 single point with independent-particle optics (10 atoms, 4×4×4 k-mesh, 101 bands, k·p interpolation between the k-points): 41 s on 4 vCPUs (Intel Xeon).", "r²SCAN+rVV10 single point with independent-particle optics (10 atoms, 4×4×4 k-mesh, 1 k-point for the optics, 31 empty bands): 24 s on 4 vCPUs (Intel Xeon).", "Together these used 6.7 vCPU-minutes."]}}